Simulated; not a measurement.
{"interface": "Ru(0001) under a silica sheet that faces it with 4 methyl groups", "series": ["Ru(0001) under sheets of methylated silica", "Metals under a silica sheet that faces them with 4 methyl groups"], "model": "One (111) layer of cristobalite, Si8O12 in a cell, with four methyl groups on its far side, stands for a low-k film. It takes the lattice of a slab of four metal layers, of which two are held. A real film is amorphous, porous and thicker, and a deposited metal can react with it.", "method": "Plane-wave PAW calculations in the DFT code, at 0 K and with no zero-point energy, in a cell 30 Å high with a dipole correction, and a smooth cutoff centred on 570 eV. The structures were relaxed in r²SCAN+rVV10, with 3×3 k-points and 0.25 eV of Gaussian smearing. The values are single points on those, at that lattice. The functionals have 4×4 or 5×5 k-points and 0.2 eV of Gaussian smearing, extrapolated to none, and a search for lower electronic states. The RPA is on PBEsol's orbitals, without spin, on 3×3 k-points with 0.1 eV of Fermi–Dirac smearing and a screening cutoff of 200 eV.", "search": "The learned potential PET-MAD and D3 relaxed 96 random starts of the sheet on the metal, and 48 of the free one. r²SCAN+rVV10 then relaxed 5 and 4 of the low forms in which the sheet stayed whole, and the lowest of each counts. No reaction of the groups was searched for.", "known_errors": "With 2×2 k-points, or a screening cutoff of 150 eV, the RPA's values moved by up to 0.014 J/m² (4%) in three cases on Ru, and by up to 0.026 (14%) in two on Cu. Finer runs than ours didn't finish. With a methylated sheet raised by 4.5 Å, on Ru and on Cu, it gave within 0.003 J/m² of zero. In five cases another random search moved r²SCAN+rVV10's value by under 1% in four, and by 0.04 J/m² (14%) in one. One sheet lacks the dispersion of a thicker film's deeper layers, so its works are probably low.", "lab_check": "This sort has had no lab check, as a brief search found no measured work of adhesion on a low-k film. The nearest value that we have, compared after ours were known, is 0.8 J/m² for solid Cu on SiO2 at 500 °C (Furuya 1995, doi:10.1063/1.360604, from its abstract). For Cu under the hydroxylated sheet the RPA is 82% below that, and r²SCAN+rVV10 63%, though that silica's surface groups are unknown to us.", "doubts": ["Some of these results are doubtful; see the notes after them."], "result": {"quantity": "the work of adhesion, in J/m²", "about": "It's against the bare metal and the free sheet, each relaxed on that lattice. In each method the sheet was also raised rigidly by 0.2 and 0.5 Å, and the work is the largest on a parabola through those three points, within that range, so a rise of 0 means there or closer.", "values": {"r²SCAN+rVV10": 0.221, "r²SCAN": 0.043, "rev-vdW-DF2": 0.152, "RPBE+D4": 0.204, "RPA": 0.116}, "rise_of_the_sheet_A": {"r²SCAN+rVV10": 0.0, "r²SCAN": 0.38, "rev-vdW-DF2": 0.22, "RPBE+D4": 0.0, "RPA": 0.35}}, "r²SCAN+rVV10": {"area_A2": 81.9, "shortest_distance_to_the_metal_A": {"C": 3.26, "H": 2.53, "O": 5.0, "Si": 4.94}, "work_function_eV": {"bare": 5.14, "covered, which includes the sheet's own dipole": 4.14}, "free_sheets_vacuum_level_on_its_far_side_less_its_near_sides_eV": 0.0, "bader_charge_of_the_sheet_e": -0.09}, "structure": {"about": "Relaxed in r²SCAN+rVV10, in Å.", "cell": [[9.439, 2.336, 0.0], [-6.742, 7.007, 0.0], [0.0, 0.0, 30.0]], "atoms": ["Ru -1.348 -0.778 7.500", "Ru -2.697 0.000 9.626", "Ru -1.349 -0.777 11.761", "Ru -2.695 -0.001 13.801", "Ru -2.697 1.557 7.500", "Ru -4.045 2.336 9.626", "Ru -2.695 1.557 11.758", "Ru -4.047 2.340 13.818", "Ru -4.045 3.893 7.500", "Ru -5.394 4.671 9.626", "Ru -4.047 3.894 11.760", "Ru -5.394 4.669 13.799", "Ru -5.394 6.228 7.500", "Ru -6.742 7.007 9.626", "Ru -5.395 6.227 11.753", "Ru -6.748 7.010 13.800", "Ru 0.000 1.557 7.500", "Ru -1.348 2.336 9.626", "Ru -0.000 1.555 11.759", "Ru -1.354 2.333 13.800", "Ru -1.348 3.893 7.500", "Ru -2.697 4.671 9.626", "Ru -1.349 3.893 11.753", "Ru -2.686 4.666 13.803", "Ru -2.697 6.228 7.500", "Ru -4.045 7.007 9.626", "Ru -2.697 6.229 11.760", "Ru -4.044 7.003 13.819", "Ru 2.697 1.557 7.500", "Ru 1.348 2.336 9.626", "Ru 2.697 1.557 11.769", "Ru 1.348 2.340 13.818", "Ru 1.348 3.893 7.500", "Ru 0.000 4.671 9.626", "Ru 1.349 3.895 11.754", "Ru -0.011 4.678 13.799", "Ru 0.000 6.228 7.500", "Ru -1.348 7.007 9.626", "Ru -0.001 6.228 11.762", "Ru -1.347 7.010 13.803", "Ru 5.394 1.557 7.500", "Ru 4.045 2.336 9.626", "Ru 5.392 1.558 11.750", "Ru 4.049 2.332 13.801", "Ru 4.045 3.893 7.500", "Ru 2.697 4.671 9.626", "Ru 4.043 3.891 11.757", "Ru 2.698 4.672 13.798", "Ru 2.697 6.228 7.500", "Ru 1.348 7.007 9.626", "Ru 2.700 6.227 11.758", "Ru 1.347 7.005 13.817", "Si 4.987 4.477 18.808", "Si 5.547 1.703 19.810", "O 5.477 3.327 19.859", "O 3.381 4.671 18.952", "O 5.718 5.863 19.232", "C 5.400 4.031 17.067", "H 6.481 3.917 16.943", "H 5.060 4.828 16.388", "H 4.918 3.096 16.766", "C 5.430 1.016 21.516", "H 5.588 -0.064 21.499", "H 6.185 1.459 22.169", "H 4.446 1.207 21.950", "Si 8.200 0.304 18.876", "Si 8.878 -2.349 20.001", "O 7.875 -1.139 19.562", "O 6.949 1.299 19.108", "O 9.508 0.880 19.655", "C 8.531 0.150 17.069", "H 7.637 -0.211 16.543", "H 9.353 -0.543 16.873", "H 8.794 1.127 16.652", "C 9.462 -2.183 21.738", "H 10.114 -3.017 22.008", "H 10.033 -1.258 21.849", "H 8.628 -2.158 22.442", "Si 0.359 2.640 18.652", "Si 0.761 -0.040 20.040", "O 0.279 1.041 18.918", "O -1.148 3.229 18.715", "O 1.282 3.279 19.841", "C 1.106 2.989 17.003", "H 0.576 2.412 16.228", "H 2.168 2.728 16.979", "H 1.012 4.049 16.750", "C 0.284 0.477 21.741", "H 0.726 1.443 21.991", "H -0.802 0.570 21.819", "H 0.613 -0.255 22.481", "Si 3.504 -0.209 18.777", "Si 4.514 -2.931 19.585", "O 4.581 -1.382 19.103", "O 2.374 -0.221 19.953", "O 4.314 1.200 18.861", "C 2.759 -0.451 17.108", "H 1.996 0.294 16.872", "H 2.299 -1.442 17.046", "H 3.547 -0.401 16.344", "C 4.847 -3.067 21.392", "H 4.741 -4.101 21.726", "H 5.860 -2.736 21.630", "H 4.142 -2.453 21.957"]}, "notes_on_the_results": {"doubts": ["In RPA the DFT code warned of large_rpa_mesh_correction."]}, "run_times": ["r²SCAN+rVV10 relaxation of a bulk crystal, in the DFT code (2 atoms): 13 s on 8 vCPUs (AMD EPYC).", "r²SCAN+rVV10 relaxation, in the DFT code, 9 runs (52 to 104 atoms): 9 to 41 s each on one H200.", "relaxations with the learned potential PET-MAD and D3, and not DFT, 2 runs (52 to 104 atoms): 95 to 813 s each on 16 vCPUs (AMD EPYC, Intel Xeon).", "r²SCAN+rVV10 relaxation, in the DFT code (104 atoms): 28 s on one H100.", "r²SCAN+rVV10 single point, in the DFT code, 6 runs (52 to 104 atoms): 16 to 54 s each on one H200.", "r²SCAN single point, in the DFT code, 4 runs (52 to 104 atoms): 10 to 46 s each on one H200.", "r²SCAN single point, in the DFT code (104 atoms): 47 s on one H100.", "rev-vdW-DF2 single point, in the DFT code, 5 runs (52 to 104 atoms): 12 to 30 s each on one H200.", "RPBE+D4 single point, in the DFT code, 4 runs (52 to 104 atoms): 9 to 28 s each on one H200.", "RPBE+D4 single point, in the DFT code (104 atoms): 26 s on one H100.", "RPA@PBEsol single point, in the DFT code, 5 runs (52 to 104 atoms): 77 to 451 s each on one H200."]}